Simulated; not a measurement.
{"formula": "ZnInGaS4", "space_group": "I-4", "property": "elastic stiffness", "method": {"name": "r²SCAN, from the stresses under strains of about 1% with the atoms relaxed, at 0 K", "program": "dft", "known_error": "In our tests of r²SCAN on semiconductors and insulators without moments, the bulk modulus was typically 6% from the measured one (167 crystals), and the shear modulus 4%, mostly too high (57)."}, "notes": ["The constants are the independent ones, in Voigt's notation, with x along a and y in the plane of a and b.", "The first three moduli are a polycrystal's, as Hill's means of Reuss's and Voigt's bounds, and they give the sound speeds and the Debye temperature. The hydrostatic bulk modulus is a single crystal's, in the limit of zero pressure. The minimum conductivity is Cahill's estimate of what vibrations alone would carry in the same solid fully disordered, at high temperature, and isn't the crystal's.", "An elastically stable crystal can still have unstable vibrations.", "The remaining notes are on the crystal's structure and ground state.", "The gap in r²SCAN is typically 20 to 30% too narrow, by our tests."], "values": {"bulk_modulus_GPa": 44.3, "shear_modulus_GPa": 24.6, "young_modulus_GPa": 62.3, "poisson_ratio": 0.27, "elastically_stable": true, "elastic_constants_GPa": {"C11": 62.6, "C12": 30.5, "C13": 37.0, "C33": 65.7, "C44": 36.9, "C66": 33.1, "C16": -0.9}, "density_g_per_cm3": 3.94, "hydrostatic_bulk_modulus_GPa": 44.1, "bulk_modulus_bounds_GPa": [44.1, 44.4], "shear_modulus_bounds_GPa": [22.1, 27.1], "universal_anisotropy_index": 1.1, "bulk_over_shear_modulus": 1.8, "young_moduli_along_x_y_z_GPa": [39.5, 39.5, 36.3], "linear_compressibilities_along_x_y_z_per_TPa": [8.49, 8.49, 5.65], "longitudinal_sound_speed_km_per_s": 4.43, "transverse_sound_speed_km_per_s": 2.5, "mean_sound_speed_km_per_s": 2.78, "debye_temperature_K": 292, "minimum_lattice_thermal_conductivity_W_per_m_K": 0.65}, "structure": {"cell": {"a": 5.522, "c": 10.468}, "sites": [["Zn", "2a", 0, 0, 0], ["In", "2b", 0, 0, 0.5], ["Ga", "2c", 0, 0.5, 0.25], ["S", "8g", 0.2374, 0.2412, 0.1348]], "relaxed_in": "r²SCAN", "starting_structure": "a calculated one, made by putting other elements into a structure from the Materials Project or the Crystallography Open Database and relaxing it with the learned potential PET-OMat"}, "ground_state": {"method": "r²SCAN", "program": "dft", "energy_above_hull_meV_per_atom": 3, "magnetic_order": "none"}, "run_times": {"this_property": ["r²SCAN relaxation in a fixed cell for the elastic constants, 3 runs (7 atoms, 128 k-points): from 13 s (4 steps) to 18 s (5 steps) on 16 vCPUs (AMD EPYC), summing to 46 s.", "r²SCAN relaxation in a fixed cell for the elastic constants, 2 runs (7 atoms, 128 k-points): 10 s (1 step) and 30 s (4 steps) on 4 vCPUs (AMD EPYC).", "Together these used 15 vCPU-minutes."]}}